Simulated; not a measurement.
{"formula": "Ce5Th3N8", "space_group": "R-3m", "property": "electric field gradients and quadrupole couplings", "method": {"name": "r²SCAN", "program": "dft", "known_error": "In our tests on 74 crystals, none a known magnet or with a U, 83 quadrupole couplings lay typically 10% from the measured ones, but small ones can be far off, and in four salts with nearly degenerate d orbitals Fe's Mössbauer splittings were mostly 1.6 to 3 times too large."}, "notes": ["The gradients are for atoms at rest. Vzz is the tensor's principal value of largest size. A coupling is the size of eQVzz/h, for the isotope's tabulated quadrupole moment Q (Stone, IAEA, INDC(NDS)-0833, 2021). A site's number counts its element's sites in the structure's order.", "Spin–orbit coupling is left out, which can move the gradients at and beside Ce and Th. In our tests it moved some heavy elements' by next to nothing, and Bi's in Bi₂Se₃ by over half.", "We haven't compared a gradient at Th with measurement, so the known error doesn't cover it.", "The gradients are those of the magnetic state, whose order, uneven filling of the orbitals or slight distortion can give a site a gradient or an asymmetry that the structure's symmetry forbids. Where it makes a site's atoms differ, the largest is given. An NQR line leaves out the hyperfine field of that order, which would split it.", "The remaining notes are on the crystal's structure and ground state.", "r²SCAN leaves the 4f electron of trivalent Ce at the Fermi level, which can make an insulator a metal. A partly filled 4f shell has several states in r²SCAN, and a calculation can end in one that is up to 0.1 eV per atom above the lowest.", "r²SCAN can give a metal moments that are too large, or that the real one lacks, and can choose the wrong order."], "caution": "Some of these results are doubtful; see the notes after them.", "structure": {"cell": {"a": 7.273, "c": 17.75}, "sites": [["Ce", "3a", 0, 0, 0], ["Ce", "3b", 0, 0, 0.5], ["Ce", "9d", 0.5, 0, 0.5], ["Th", "9e", 0.5, 0, 0], ["N", "6c", 0, 0, 0.2528], ["N", "18h", 0.1686, 0.8314, 0.0814]], "relaxed_in": "r²SCAN", "starting_structure": "a calculated one from the Alexandria database"}, "values": {"sites": {"Ce1": {"Vzz_1e21_V_per_m2": null}, "Ce2": {"Vzz_1e21_V_per_m2": null}, "Ce3": {"Vzz_1e21_V_per_m2": null}, "Th": {"Vzz_1e21_V_per_m2": 5.45, "asymmetry": 0.55, "isotope": "229Th", "quadrupole_coupling_size_MHz": 410, "highest_NQR_line_MHz": 117}, "N1": {"Vzz_1e21_V_per_m2": 0.08, "asymmetry": 0.0, "Vzz_axis": "along c", "isotope": "14N", "quadrupole_coupling_size_MHz": 0.04, "highest_NQR_line_MHz": 0.03}, "N2": {"Vzz_1e21_V_per_m2": 0.3, "asymmetry": 0.32, "Vzz_axis": "towards a neighbouring Ce", "isotope": "14N", "quadrupole_coupling_size_MHz": 0.149, "highest_NQR_line_MHz": 0.123}}}, "ground_state": {"method": "r²SCAN", "program": "dft", "energy_above_hull_meV_per_atom": 2, "magnetic_order": "ferromagnetic", "kind_of_order_is_decided_in_this_method": false}, "notes_on_the_results": {"notes": ["In 10²¹ V/m², Vzz comes out as +3.74 (asymmetry 0.00) at Ce1, −2.55 (asymmetry 0.00) at Ce2 and +2.84 (asymmetry 0.79) at Ce3. That isn't given as a value, since the f shell may be partly filled, and this calculation can't be relied on for which of its orbitals are filled.", "By Löwdin's projections, N1's p orbital along the axis of Vzz holds 1.37 electrons, and the two across it 1.37 each on average; N2's p orbital along the axis of Vzz holds 1.36 electrons, and the two across it 1.37 each on average. These counts move charge from anions to cations, so they compare only between sites with like neighbours, and to about 0.03 electron. In our tests an imbalance of under 0.2 electron followed the gradient poorly.", "At Th, a coarser mesh of k-points may change the gradient by up to a quarter, or by 0.04 × 10²¹ V/m² where it is small.", "The remaining notes are on the crystal's structure and ground state.", "The magnetic order is undecided, since the lowest states are too close to rank with confidence."]}, "run_times": {"this_property": ["r²SCAN single point with electric field gradients, 2 runs (16 atoms, spin-polarised): 43 s (7×7×7 k-mesh) and 2.7 min (9×9×9 k-mesh) on 16 vCPUs.", "r²SCAN single point (16 atoms, 400 k-points, spin-polarised): 45 s on 16 vCPUs (AMD EPYC).", "Together these used 67 vCPU-minutes."]}}